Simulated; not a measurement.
{"formula": "BaCaAs2O7", "space_group": "P-1", "property": "band gap under pressure", "method": {"name": "r²SCAN, from cells of slightly less and more volume with the shape and atoms relaxed, at 0 K", "program": "dft", "known_error": "In our tests of r²SCAN on nine mostly stiff crystals without moments, the gap's dE/d ln V was on average 1.0 eV from the measured one and its dE/dP 7 meV per GPa, though a soft crystal's error per GPa can be many times that."}, "notes": ["The remaining notes are on the crystal's structure and ground state.", "The gap in r²SCAN is typically 20 to 30% too narrow, by our tests."], "caution": "Some of these results are doubtful; see the notes after them.", "structure": {"cell": {"a": 5.942, "b": 7.29, "c": 7.833, "alpha": 101.17, "beta": 90.28, "gamma": 95.83}, "sites": [["Ba", "2i", 0.22, 0.2685, 0.4336], ["Ca", "2i", 0.195, 0.1611, 0.8966], ["As", "2i", 0.2844, 0.6661, 0.8946], ["As", "2i", 0.3, 0.7704, 0.3112], ["O", "2i", 0.0824, 0.9013, 0.321], ["O", "2i", 0.0892, 0.8181, 0.8868], ["O", "2i", 0.2212, 0.4514, 0.7776], ["O", "2i", 0.2705, 0.6132, 0.1075], ["O", "2i", 0.2817, 0.6375, 0.462], ["O", "2i", 0.4499, 0.1015, 0.681], ["O", "2i", 0.4549, 0.233, 0.1254]], "relaxed_in": "r²SCAN", "starting_structure": "a guess, made by putting other elements into another crystal's structure, and relaxing or resizing it with learned potentials"}, "values": {"gap_slope_with_pressure_meV_per_GPa": null, "gap_slope_with_log_volume_eV": null, "least_direct_gap_slope_with_log_volume_eV": null, "hydrostatic_bulk_modulus_GPa": null}, "ground_state": {"method": "r²SCAN", "program": "dft", "energy_above_hull_meV_per_atom": 0, "band_gap_eV": 4.56, "magnetic_order": "none"}, "notes_on_the_results": {"notes": ["Under pressure the cell's shape doesn't follow smoothly, so the numbers that follow may be far off, and don't count as results. With 2% less and more volume (steps of 0.02 in ln V), and the shape and atoms relaxed, the pressure changes by +1.23 and −1.13 GPa, which is a bulk modulus of 59.1 GPa. Each 1% of volume changes a by 0.25%, b by 0.25% and c by 0.52%, and the angles too. The r²SCAN gap changes by +60 meV when squeezed and by −57 meV when stretched, so dE/d ln V is −2.91 eV and dE/dP is 49.3 meV per GPa. The least direct gap changes by +68 meV when squeezed and by −67 meV when stretched, so its dE/d ln V is −3.39 eV and its dE/dP is 57.4 meV per GPa."]}, "run_times": {"this_property": ["r²SCAN relaxation in a fixed cell, 11 runs (22 atoms, 140 k-points): from 36 s (4 steps) to 60 s (7 steps) on 16 vCPUs (AMD EPYC), summing to 8.7 min.", "r²SCAN single point with band energies, 3 runs (22 atoms, 36 k-points): from 14 s (bands at 68 k-points) to 16 s (bands at 77 k-points) on 16 vCPUs (AMD EPYC), summing to 45 s.", "Together these used 2.5 vCPU-hours."]}}